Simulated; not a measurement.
{"formula": "Hg3Te2Br2", "space_group": "I2_13", "property": "refractive index and optical absorption", "method": {"name": "r²SCAN+rVV10 by independent particles, moved to HSE06's gap, without excitons, local fields, phonons or spin–orbit coupling", "program": "dft", "known_error": "In our tests on 54 crystals with direct gaps over 1.2 eV, it missed the refractive index measured below the gap by 3% on average, while Abbe numbers were about a quarter too high, and absorption near the edge was often only half the measured."}, "notes": ["If p, d or f levels of Hg and Te form a band edge, spin–orbit coupling mixes them, which can brighten a weak or forbidden transition, though not one that parity forbids.", "The onsets share the error of HSE06's gap. In our tests on 150 semiconductors to which it gave 1 to 4 eV, HSE06 missed the measured gap by 0.3 eV on average, and was up to about 1 eV too narrow in ionic ones.", "Coordinates of k are in the reciprocal axes of the conventional cell.", "The remaining notes are on the crystal's structure and ground state.", "The gap in r²SCAN+rVV10 is typically 20 to 30% too narrow, by our tests."], "caution": "Some of these results are doubtful; see the notes after them.", "values": {"refractive_index_at_long_wavelengths": 2.63, "electronic_permittivity": 6.9, "refractive_index_at_589_nm": 2.89, "abbe_number": null, "onset_of_direct_absorption_at_1_per_μm_eV": 2.82, "onset_above_band_gap_eV": 0.27, "onset_of_direct_absorption_at_10_per_μm_eV": 3.15, "direct_absorption_at_589_nm_per_μm": 0, "efficiency_of_an_ideal_solar_cell_0.5_μm_thick_by_direct_absorption_percent": 6.5}, "structure": {"cell": {"a": 9.574}, "sites": [["Hg", "12b", 0.3084, 0, 0.25], ["Te", "8a", 0.2794, 0.2794, 0.2794], ["Br", "8a", 0.0199, 0.0199, 0.0199]], "relaxed_in": "r²SCAN+rVV10", "starting_structure": "a measured one from the Crystallography Open Database"}, "ground_state": {"method": "r²SCAN+rVV10", "program": "dft", "energy_above_hull_meV_per_atom": 0, "magnetic_order": "none"}, "notes_on_the_results": {"notes": ["Every transition is moved up by 0.63 eV, which makes the least direct gap 2.66 eV, as in HSE06. The band gap in HSE06 is 2.55 eV, and without phonons nothing is absorbed between the two.", "The transition across r²SCAN+rVV10's least direct gap, at a point near k = (0.18, 0, 0), is forbidden or nearly so: its Kane energy 2|p|²/m is under 0.01 eV. The first transition at that point whose mean Kane energy is 1 eV or more lies 0.23 eV higher.", "Up to 10 eV, the mean ε₂, smoothed, has peaks of 12 at 4.3 eV and 5.5 at 7.3 eV.", "The index rises by 0.2642 from 656 to 486 nm, for an Abbe number of 7.1, which doesn't count, since the crystal absorbs at or near those wavelengths.", "Sunlight (AM1.5G) offers 5.6 mA/cm² above the band gap of 2.55 eV, of which a film 500 nm thick on a mirror, with no reflection at its front, absorbs 3.2 by direct transitions. With only the radiative loss of a perfect absorber with that gap, a film's efficiency would be 6.5%.", "Spin–orbit coupling, which is left out, narrows the least direct gap by 0.15 eV, and may move the onsets by as much."]}, "run_times": {"this_property": ["HSE06 single point with band energies (14 atoms, 3×3×3 k-mesh, bands at 4 k-points): 39 s on 16 vCPUs (AMD EPYC).", "r²SCAN+rVV10 single point with independent-particle optics, 2 runs (14 atoms, 32 k-points): 37 s (1 k-point for the optics, 28 empty bands) and 5.5 min (77 empty bands) on 4 vCPUs (AMD EPYC).", "Together these used 35 vCPU-minutes."]}}